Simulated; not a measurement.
{"formula": "La2Pd4InP3", "space_group": "P-4m2", "property": "electric field gradients and quadrupole couplings", "method": {"name": "r²SCAN", "program": "dft", "known_error": "In our tests on 74 crystals, 83 quadrupole couplings of various elements lay typically 10% from the measured ones, and within 25% four times in five, though small ones can be far off."}, "notes": ["The gradients are for atoms at rest. Vzz is the tensor's principal value of largest size. A coupling is the size of eQVzz/h, for the isotope's tabulated quadrupole moment Q (Stone, IAEA, INDC(NDS)-0833, 2021). A site's number counts its element's sites in the structure's order.", "Spin–orbit coupling is left out, which can move the gradients at and beside In. In our tests it moved some heavy elements' by next to nothing, and Bi's in Bi₂Se₃ by over half."], "caution": "Some of these results are doubtful; see the notes after them.", "structure": {"cell": {"a": 4.19, "c": 10.819}, "sites": [["La", "2g", 0, 0.5, 0.2302], ["Pd", "1a", 0, 0, 0], ["Pd", "1b", 0.5, 0.5, 0], ["Pd", "2g", 0, 0.5, 0.6525], ["In", "1c", 0.5, 0.5, 0.5], ["P", "1d", 0, 0, 0.5], ["P", "2g", 0, 0.5, 0.8714]], "relaxed_in": "r²SCAN", "starting_structure": "a calculated one from the Alexandria database"}, "values": {"sites": {"La": {"Vzz_1e21_V_per_m2": -6.85, "asymmetry": 0.66, "isotope": "139La", "quadrupole_coupling_size_MHz": 34.1, "highest_NQR_line_MHz": 6.98}, "Pd1": {"Vzz_1e21_V_per_m2": null}, "Pd2": {"Vzz_1e21_V_per_m2": null}, "Pd3": {"Vzz_1e21_V_per_m2": null}, "In": {"Vzz_1e21_V_per_m2": -15.8, "asymmetry": 0.0, "Vzz_axis": "along c", "isotope": "115In", "quadrupole_coupling_size_MHz": 295, "highest_NQR_line_MHz": 49.2}, "P1": {"Vzz_1e21_V_per_m2": -4.14, "asymmetry": 0.0}, "P2": {"Vzz_1e21_V_per_m2": -1.55, "asymmetry": 0.43}}}, "ground_state": {"method": "r²SCAN", "program": "dft", "energy_above_hull_meV_per_atom": 118, "magnetic_order": "none"}, "notes_on_the_results": {"notes": ["In 10²¹ V/m², Vzz comes out as +1.41 (asymmetry 0.00) at Pd1, +0.46 (asymmetry 0.00) at Pd2 and −7.4 (asymmetry 0.18) at Pd3. That isn't given as a value, since it's what is left of large parts that cancel, on which our codes have disagreed.", "By Löwdin's projections, In's p orbital along the axis of Vzz holds 0.87 electrons, and the two across it 0.60 each on average. These counts move charge from anions to cations, so they compare only between sites with like neighbours, and to about 0.03 electron. In our tests such counts followed large changes of a gradient, but not always those of about 10%.", "At La, P1 and P2, a coarser mesh of k-points may change the gradient by up to a quarter, or by 0.04 × 10²¹ V/m² where it is small."]}, "run_times": {"this_property": ["r²SCAN single point with electric field gradients (10 atoms, 2,000 k-points): 15 s on 16 vCPUs (AMD EPYC).", "r²SCAN single point with electric field gradients (10 atoms, 968 k-points): 52 s on 4 vCPUs (Intel Xeon).", "r²SCAN single point (10 atoms, 432 k-points): 48 s on 4 vCPUs (Intel Xeon).", "Together these used 11 vCPU-minutes."]}}